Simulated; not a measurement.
{"formula": "Ta3W2Cr", "space_group": "Cmmm", "property": "orbital make-up of the electronic states", "method": {"name": "r²SCAN, with Löwdin's projections of the states", "program": "our DFT code", "known_error": "In our tests on 61 crystals, our DFT code and VASP agreed within 0.05 eV on a centre and 1 point on a share nine times in ten, but another choice of orbitals often changes a share by 10 to 60% of itself, and typically moves a centre by 0.1 eV, or by 0.3 for an early metal's d and 0.7 for a metal's p."}, "notes": ["Our DFT code projects the states on free atoms' orbitals, made orthogonal by Löwdin's method, and our own script averages over energy, so counts and shares are approximate.", "A shell's centre is the mean energy of the middle 80% of its filled states, over all its element's atoms, and its marks are the means around their 10% and 90% points. Its count includes its share of the bonds, so a formally empty shell has one too.", "Energies are from the Fermi level, and states are counted down to −17 eV. A shell may have gaps between its marks, so its centre is a mean and needn't be a level. Weight in a distant band can pull a mark far out, and the centre too.", "Densities of states are of both spins, and are converged to about 5%, except beside narrow peaks and in dips. Those at the Fermi level are averaged over about 0.1 eV, so beside a steep edge they take in its tail.", "The rest of the states lies in shells that aren't named, such as most elements' outer s, or in no orbital, as between the atoms. Most metals' empty p shells aren't projected on, so their neighbours' counts and shares take in part of that weight.", "These states are calculated without spin–orbit coupling, which would split Ta 5d and W 5d.", "The remaining notes are on the crystal's structure and ground state.", "r²SCAN puts the magnetic metals Cr, Fe and Co too low in energy beside many of their compounds, so one that has been made can seem unstable, most of all where that element is among its competing phases.", "r²SCAN can give a metal moments that are too large, or that the real one lacks, and can choose the wrong order."], "structure": {"cell": {"a": 4.516, "b": 13.576, "c": 6.377}, "sites": [["Ta", "4k", 0, 0, 0.2523], ["Ta", "8n", 0, 0.332, 0.2539], ["W", "2b", 0.5, 0, 0], ["W", "2c", 0.5, 0, 0.5], ["W", "4i", 0, 0.1669, 0], ["Cr", "4j", 0, 0.1699, 0.5]], "relaxed_in": "r²SCAN", "starting_structure": "a calculated one from the Alexandria database"}, "values": {"filled_shells": {"Ta 5d": {"electrons_per_atom": 4.0, "centre_eV": -2.2, "lower_mark_eV": -4.3, "upper_mark_eV": -0.6}, "W 5d": {"electrons_per_atom": 5.0, "centre_eV": -2.12, "lower_mark_eV": -4.2, "upper_mark_eV": -0.5}, "Cr 3d": {"electrons_per_atom": 5.1, "centre_eV": -1.62, "lower_mark_eV": -3.5, "upper_mark_eV": -0.4}}, "states_at_the_fermi_level_per_eV_per_atom": 0.74, "mean_states_per_eV_per_atom_in_ranges_from_the_fermi_level": {"−1.5 to 0 eV": 1.28, "−0.3 to 0 eV": 0.9, "0 to 0.3 eV": 0.62, "0 to 1.5 eV": 0.5}, "shares_at_the_fermi_level_percent": {"Ta 5d": 32, "W 5d": 29, "Cr 3d": 24, "the rest": 15}, "states_at_the_fermi_level_per_eV_per_atom_of_its_element": {"Ta 5d": 0.47, "W 5d": 0.64, "Cr 3d": 1.06}}, "ground_state": {"method": "r²SCAN", "program": "our DFT code", "energy_above_hull_meV_per_atom": 62, "magnetic_order": "antiferromagnetic"}, "notes_on_the_results": {"notes": ["Within 1.5 eV of the Fermi level the density of states, per eV and atom and averaged over about 0.1 eV, is highest (1.64) at −1.05 eV. It stays above half of that from −2.38 to −0.08 eV, which reaches beyond those 1.5 eV. Within 1.5 eV of the Fermi level it is lowest (0.33) at +1.15 eV."]}, "run_times": {"this_property": ["Our DFT code, r²SCAN single point with density of states (24 atoms, 8×8×8 k-mesh, 15×15×15 k-mesh for the density of states, spin-polarised): 5.9 min on 16 vCPUs (AMD EPYC)."]}}